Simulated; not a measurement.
{"formula": "Sr3Pt2", "space_group": "R-3", "property": "relaxed structure and formation energy", "method": {"name": "r²SCAN", "program": "our DFT code", "known_error": "On alloys and other crystals with few anions or none in our tests, it missed measured formation enthalpies by 0.05 eV per atom and volumes by 1.5% on average. Its competing phases and elements may have used any of our builds. Put on one zero, their energies agreed within 0.13 meV per atom in nine of ten, but about one magnetic run in fifty ended in another state."}, "notes": ["A learned potential took the relaxation's first steps, and DFT finished it. No distortion of lower symmetry was looked for, except any that an order of spins or orbitals brings, so the crystal may be unstable against one.", "The values with spin–orbit coupling rest on a further run, with no atom moved. All the others leave it out. In our tests on six compounds, our DFT code and VASP differed by 0.01 eV per atom on average in the coupling's effect on the formation energy.", "The hull is built from a list of measured and predicted phases of these elements, in the same method. Most of those were relaxed by a learned potential and then loosely by DFT, which in a few left the potential's cell as it was.", "In our tests the cohesive energies of 22 transition metals missed by 0.4 eV per atom on average, and a compound carries its elements' errors in proportion.", "The states at the Fermi level are averaged over about 0.1 eV.", "A label such as Sr1 counts that element's sites, in the structure's order.", "The formation energy is relative to fcc Sr (ferromagnetic in r²SCAN, unlike the real metal; the moments lower that metal by about 8 meV per Sr atom) and fcc Pt.", "Our list of phases has no other structure of this formula, so none was compared.", "The relaxed crystal is itself among the listed phases, one from the Materials Project."], "values": {"formation_energy_eV_per_atom": -0.808, "energy_above_hull_meV_per_atom": 0, "cohesive_energy_eV_per_atom": 4.16, "band_gap_eV": 0.0, "states_at_fermi_level_per_eV_per_atom": 0.39, "unenhanced_sommerfeld_coefficient_mJ_per_K2_per_mol_of_atoms": 0.93, "density_g_per_cm3": 7.29, "volume_Å3_per_atom": 29.75, "magnetic_order": "none", "formation_energy_with_spin_orbit_eV_per_atom": -0.754, "band_gap_with_spin_orbit_eV": 0.0, "states_at_fermi_level_with_spin_orbit_per_eV_per_atom": 0.42, "dimensions_of_bonding": 3, "is_polar": false, "nearest_neighbours_Å": {"Pt–Pt": 2.96, "Sr–Pt": 3.05}, "neighbours": {"Sr1": "6 Pt at 3.22 Å and 8 Sr (2 at 3.57 and 6 at 3.66 Å)", "Sr2": "6 Pt (3 at 3.05 and 3 at 3.21 Å) and 4 Sr (1 at 3.57 and 3 at 3.75 Å)", "Sr3": "5 Pt at 3.13 to 3.56 Å and 3 Sr (1 at 3.66, 1 at 3.75 and 1 at 3.91 Å)", "Pt": "1 Pt at 2.96 Å and 8 Sr at 3.05 to 3.56 Å"}, "lowest_mixture_of_other_formulas": [{"formula": "Sr5Pt4", "space_group": "Pnma", "share_of_atoms": 0.6, "formation_energy_eV_per_atom": -0.85, "structure_is_from": "the Materials Project"}, {"formula": "Sr2Pt", "space_group": "Fm-3m", "share_of_atoms": 0.4, "formation_energy_eV_per_atom": -0.714, "structure_is_from": "Alexandria"}], "energy_above_that_mixture_meV_per_atom": -13}, "structure": {"cell": {"a": 9.327, "c": 17.769}, "sites": [["Sr", "3a", 0, 0, 0], ["Sr", "6c", 0, 0, 0.2009], ["Sr", "18f", 0.014, 0.2663, 0.5936], ["Pt", "18f", 0.0213, 0.6068, 0.5654]], "relaxed_in": "r²SCAN", "before_relaxation": {"source": "a calculated one from the Materials Project", "space_group": "R-3", "cell": {"a": 9.368, "c": 17.735}, "sites": [["Sr", "3a", 0, 0, 0], ["Sr", "6c", 0, 0, 0.2021], ["Sr", "18f", 0.0162, 0.2669, 0.5937], ["Pt", "18f", 0.022, 0.6049, 0.5648]]}}, "notes_on_the_results": {"notes": ["No lower state came from starting with parallel spins."]}, "run_times": {"relaxation_and_ground_state": ["The learned potential PET-MAD, first guess at the structure, which DFT may not use (15 atoms): 14 s on 4 vCPUs (Intel Xeon).", "Our DFT code, r²SCAN single point, 5 runs (15 atoms): from 16 s (80 k-points, light settings) to 39 s (6×6×6 k-mesh) on 4 vCPUs, summing to 2.1 min.", "Our DFT code, r²SCAN relaxation (15 atoms, 80 k-points, 5 steps): 36 s on 4 vCPUs (Intel Xeon 6975P-C).", "Our DFT code, r²SCAN single point with band energies (15 atoms, 5×5×5 k-mesh, bands at 90 k-points): 58 s on 4 vCPUs (Intel Xeon 6975P-C).", "Our DFT code, r²SCAN single point with density of states (15 atoms, 50 k-points, 400-point k-mesh for the density of states): 46 s on 4 vCPUs (Intel Xeon 6975P-C).", "Our DFT code, r²SCAN+SOC single point with density of states (15 atoms, 50 k-points, 400-point k-mesh for the density of states): 34 s on 16 vCPUs (AMD EPYC).", "Together these used 28 vCPU-minutes."]}}